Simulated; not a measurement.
{"formula": "Ag4SnF10", "space_group": "I4/m", "property": "lattice thermal conductivity", "of": {"temperature_K": 300}, "method": {"name": "harmonic phonons by finite displacements in r²SCAN", "program": "Our DFT code for the forces and phonopy 4.13 for the interpolation, with our own scripts for the force constants and sums", "known_error": "In our tests of r²SCAN, 11 of 136 crystals with a measured structure had an imaginary mode, and in 7 crystals whose lowest mode was at 20i to 73i cm⁻¹, VASP's lay within 9 cm⁻¹ of it."}, "notes": ["The electrons are smeared by 0.15 eV, which weakens any anomaly that comes from the Fermi surface.", "The k-points can move a metal's low modes far: in our tests a denser mesh raised one by half in one metal, and made a large imaginary one real in another.", "The spectrum is that of this magnetic state, and weak moments that the real metal lacks could hide an instability.", "Wavevectors q are in the reciprocal axes of the conventional cell. After ≡ comes the shortest equivalent one.", "The values leave out spin–orbit coupling.", "The remaining notes are on the crystal's structure and ground state.", "Without a U, r²SCAN can turn an insulating oxide or halide with moments into a metal.", "r²SCAN can give a metal moments that are too large, or that the real one lacks, and can choose the wrong order."], "caution": "Some of these results are doubtful; see the notes after them.", "structure": {"cell": {"a": 8.589, "c": 5.395}, "sites": [["Ag", "8h", 0.1978, 0.4134, 0], ["Sn", "2a", 0, 0, 0], ["F", "4d", 0, 0.5, 0.25], ["F", "16i", 0.1147, 0.1645, 0.2258]], "relaxed_in": "r²SCAN", "starting_structure": "a calculated one from the Alexandria database"}, "values": {"conductivity_W_per_m_K": null}, "ground_state": {"method": "r²SCAN", "program": "our DFT code", "energy_above_hull_meV_per_atom": 69, "magnetic_order": "ferromagnetic", "kind_of_order_is_decided_in_this_method": false}, "notes_on_the_results": {"notes": ["No conductivity was calculated, since the Boltzmann equation needs every phonon to be real.", "The imaginary modes weren't calculated again with more k-points, although too few can make one where the bands are steep.", "There are imaginary modes at 4 of the 4 wavevectors that were calculated. The lowest calculated mode is 119i cm⁻¹ at the zone-boundary point q = (0, 0, 1) ≡ (1, 0, 0). It has 98% of its kinetic energy on F, and moves the atoms mostly along c. F moves furthest. So in r²SCAN the crystal would distort at 0 K, but that functional can invent such a mode in a magnetic metal. In our test it gave a stable ferromagnet (hcp Co) a mode of about 250i cm⁻¹ in two codes, where PBEsol has a real one at 266 cm⁻¹.", "The remaining notes are on the crystal's structure and ground state.", "The magnetic order is undecided, since the lowest states are too close to rank with confidence.", "The ground state's Fermi level lies about 0.2 eV below a gap of about 1.6 eV, with 2 holes between them for every 15 atoms."]}, "run_times": {"this_property": ["Our DFT code, r²SCAN single point, 60 runs (spin-polarised): from 11 s (15 atoms, 256 k-points) to 3.1 min (30 atoms, 128 k-points) on 16 vCPUs (Intel Xeon), summing to 1.9 h.", "phonopy, phonon spectrum and thermal properties from given force constants (15 atoms): 2 s on 4 vCPUs (AMD EPYC).", "phonopy, phonon density of states from given force constants (15 atoms): 2 s on 4 vCPUs (AMD EPYC).", "Together these used 30 vCPU-hours."]}}